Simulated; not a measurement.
{"title": "A matched pair for the selective deposition of Mo: MoCl₅, with no inhibitor, on NH-covered TiN and on SiO₂", "precursor": "MoCl₅ [molybdenum pentachloride]", "co-reactant": "H₂ [hydrogen]", "series": ["Selective deposition: MoCl₅ [molybdenum pentachloride], with no inhibitor, on two surfaces. The first is each member in turn, and the second is amorphous SiO₂ with 4.1 OH per nm²", "Selective deposition: each precursor, with no inhibitor, on two surfaces. The first is TiN(111), with a full layer of NH in the places of the next N, and the second is amorphous SiO₂ with 4.1 OH per nm²"], "method": "Plane-wave PAW DFT, on periodic slabs. Learned potentials quenched any glass and proposed the poses and paths, and r²SCAN+rVV10 refined the lowest, so it gives the structures, bond lengths and charges. The other functionals' energies are single points on those structures, with hybrids only where the slab has a gap. A lower pose or path may exist, and only a few sorts of first reaction were searched.", "known_errors": "Such calculations failed our test of whether they predict a measured selectivity. A kinetic rule, which we fixed beforehand, turned their energies into a call of growth on one surface, on the other, or with no selectivity. It was right for 22 of 50 published cases (44%), where always saying “no selectivity” is right for 25. Of the 25 selective cases it got 6 and had 3 backwards, and it called 9 of the other 25 selective. Where all the functionals agreed it was right for 19 of 38. On 24 further cases it got 11, as does that same guess. This tests the slabs, the energies and that rule together, and says nothing of any one energy's accuracy. The simpler comparisons of rates that are given here weren't tested themselves, and neither they nor the methods' agreement should be read as a forecast of whether or where a film grows. Each surface is one small, ideal patch, which is taken to stay as it is. A rate is that of the most reactive site that was found, however scarce, so a face with few such sites can seem as reactive as one with many. Steps, grain boundaries, dirt, later reactions, the precursor's decomposition in the gas and the growth of nuclei are left out, so a ratio of first steps' rates isn't a film's selectivity. This method's transition states missed our check against measurements: r²SCAN+rVV10 put 18 of 19, mostly of small molecules on silicon and metals, lower against the gas than experiments do, and was off by 0.38 eV on average (76% of their mean size, or 3.7 decades in a rate at 250 °C), and rev-vdW-DF2 by 0.30 eV (59%). A second check judged r²SCAN+rVV10's mean errors by pass marks that we fixed beforehand. Its measurements are mostly of small molecules, and its desorptions mostly of weakly bound ones, near 200 K. The 55 free-energy barriers to desorption from metals were 22% off, mostly too high, which passes, but is no better than guessing one value for all (rev-vdW-DF2 was 30% off, mostly too low, and misses). Without Au and Ag r²SCAN+rVV10's error is 32%, which would miss. The 31 on bare oxides and graphite were 18% off, which passes (rev-vdW-DF2 was 29% off, and misses). The 20 prefactors of desorption were 1.5 decades off, mostly too high, which only just passes, but is no better than guessing one value for all. The 16 free-energy barriers to a first reaction on metals were 26% off, mostly too low, which misses (rev-vdW-DF2 was 26% off, mostly too low, and misses). The 14 free-energy barriers to a layer's decomposition on metals were 51% off, mostly too high, which misses, and is no better than guessing one value for all (rev-vdW-DF2 was 50% off, and misses). The worst was four times too high, in a perfect layer that left its fragments no free site, and 3 more layers gave no value. The 10 chances that a precursor reacts at a collision were 4.2 decades off, too high in 8, which misses, and is no better than guessing one value for all (rev-vdW-DF2 was 4.0 decades off, too high in 8, and misses). About half of those references are our estimates from the dose that saturates a face, whereas the calculation is for its best site. The 12 chances that H₂ or CH₄ reacts at a collision with a metal were 1.6 decades off, too high in 12, which passes (rev-vdW-DF2 was 1.0 decades off, too high in 10, and passes). The 43 full layers' densities were 27% off, which misses. On metals the outcome was right for 42 of 43 molecules that react on heating, and 18 of 27 that leave whole, which misses. Another 5 of its slowest cases hadn't ended. No rate was checked for a precursor of Mo, Ru or Hf, on a native oxide, or for any precursor on a layer. The SiO₂ slab isn't in its lowest form. The values here count from the slab as it was prepared, unless they say otherwise.", "definitions": "Energies are electronic ones, in eV, with no zero-point term. A binding energy, a top and a reaction energy count from the surface and the molecule apart, and are negative where they lie lower. A reaction's top is its highest saddle, or what stands in for one, and its products may lie higher still. Its barrier is that top above the whole molecule's bound state, as it's given. No barrier was searched between that state and the gas or a path's start, so the desorption barrier is taken as the binding's size. A reaction's values are those of the site where its path was followed, and its product may lie lower at another. A table of the fastest reaction's rates takes each method's own fastest at each temperature. A star marks what is bound to the surface, and ·H a molecule or ligand that has taken up a hydrogen.", "rates": {"about": "Rates are by transition-state theory, from each named method's energies on r²SCAN+rVV10's structures, with a value for each temperature. The spread is the range of the methods' logarithms. rev-vdW-DF2 and optB88-vdW are close kin, so their agreement shows little. Gases are ideal, with their translation, rigid rotation, symmetry number and spin. Calculated vibrations are r²SCAN+rVV10's harmonic ones, of the whole molecule and of the surface's light atoms that it engages. A small imaginary one counts as real, and any under 50 cm⁻¹ is raised to that. Estimated vibrations come from a rule of ours, which turns a gas's rigid motions into soft vibrations and is fitted to calculated ones, so their prefactors are only typical ones. On 919 calculated states, most of them outside that fit, it misses the free energy's thermal part by 12% on average (about 13-fold in a rate at 280 °C), and by far more with bulky ligands, so it's shifted to match a like calculated state where there is one. Where H₂ meets a precursor's fragment, the estimate for a top or an added product is instead the median of the like calculated ones, which misses those by 7% on average. Every site is taken to cover 0.2 nm², to match the calculated one, to ignore its neighbours and to trap each molecule that strikes it while it's empty. Desorption follows from that by detailed balance. “At once” marks a constant over kT/h, about 10¹³ s⁻¹, where this theory fails and no spread is given. A reaction's rate is how fast an unreacted site is converted for good, if that were its only reaction. A product can fall back until its by-product leaves, or until a further step uses it up, which is assumed to take a second. Only the time that a site spends unreacted is counted, so a rate can exceed that step's. The rate includes the wait for a molecule, so it can't exceed the collisions, and methods that all reach that limit may still differ on the barrier. Tunnelling, other conformers and a weakly bound molecule's free gliding are left out, so the spread isn't the whole error. These are single steps on an ideal face, and not rates of growth.", "celsius": [250, 400, 550], "pressures_Pa": {"precursor": 10, "co-reactant": 100}}, "surfaces": {"NH-covered TiN": {"is": "TiN(111), with a full layer of NH in the places of the next N", "note": "The full, ordered layer is an idealised ending.", "work_function_eV": {"r²SCAN+rVV10": 2.49}}, "SiO₂": {"is": "amorphous SiO₂ with 4.1 OH per nm²", "note": "This is one patch of 1.5 nm² of one glass, whose sites differ from each other and from other patches'. It has strained small rings, and hollows about 5 Å deep.", "slab's_band_edges_from_the_vacuum_eV": {"r²SCAN+rVV10": {"highest_filled": -8.15, "lowest_empty": -1.93}, "HSE06-D3(BJ)": {"highest_filled": -9.09, "lowest_empty": -1.75}}}}, "precursor_on_the_clean_surfaces": {"NH-covered TiN": {"cell": "0.93 nm², 120 atoms before the gas, 3×3 k-points and 540 eV", "doubts": ["Some of these results are doubtful; see the notes after them."], "whole_molecule": {"held_by": "its charge, as an ion, with 5 hydrogen bonds between its Cl and the face's H", "shortest_distances_Å": {"its Cl to the face's H": 2.43}, "its_most_stretched_bond": "Mo–Cl, by 8%", "bader_charge_of_the_bound_molecule_e": -0.87, "binding_energy_eV": {"r²SCAN+rVV10": -2.46, "rev-vdW-DF2": -1.88, "optB88-vdW": -2.12, "spread": "0.58 eV (24%)"}, "vibrations": "calculated", "desorption": {"log10_prefactor_per_second_at_400_C": 16.6, "log10_rate_constant_per_second": {"r²SCAN+rVV10": [-5.8, -0.8, 2.4], "rev-vdW-DF2": [-0.2, 3.6, 5.9], "optB88-vdW": [-2.5, 1.7, 4.4], "spread": [5.6, 4.4, 3.5]}}}, "fastest_reaction_by_r²SCAN+rVV10_at_400_C": {"equation": "N–H* + MoCl₅ → N–MoCl₄* + HCl", "sort": "exchange of its Cl with the face's N–H", "lengths_at_its_top_Å": {"N–H, parting": 2.76, "H–Cl, forming": 1.31, "Mo–N, forming": 2.98}, "barrier_eV": {"r²SCAN+rVV10": 1.45, "rev-vdW-DF2": 1.56, "optB88-vdW": 1.55, "spread": "0.11 eV (8%)"}, "top_eV": {"r²SCAN+rVV10": -1.01, "rev-vdW-DF2": -0.32, "optB88-vdW": -0.57, "spread": "0.69 eV (68%)"}, "reaction_energy_with_the_by_product_in_the_gas_eV": {"r²SCAN+rVV10": -0.69, "rev-vdW-DF2": -0.15, "optB88-vdW": -0.35, "spread": "0.54 eV (78%)"}, "the_same_with_the_product_settled_to_a_lower_form_which_the_rates_do_not_use_eV": {"r²SCAN+rVV10": -2.08, "rev-vdW-DF2": -1.87, "optB88-vdW": -2.0, "spread": "0.21 eV (10%)"}, "desorption_barrier_of_the_by_product_eV": {"r²SCAN+rVV10": 0.44, "rev-vdW-DF2": 0.26, "optB88-vdW": 0.31, "spread": "0.18 eV (41%)"}, "vibrations": "calculated", "log10_prefactor_per_second_at_400_C": 11.8, "notes_on_the_results": {"doubts": ["A path with a saddle 0.24 eV lower was passed over, for its poorer product or its other stages."]}}, "note_on_the_rates": "They take the molecule to wait as the bound ion, whose coverage isn't known. An empty site's rate, which is an upper limit, has a log10 of 4.1 at 400 °C in r²SCAN+rVV10.", "log10_rate_of_the_fastest_reaction_per_site_per_second": {"r²SCAN+rVV10": [-1.2, 1.7, 3.4], "rev-vdW-DF2": [-2.3, 0.7, 1.0], "optB88-vdW": [-2.2, 0.9, 2.4], "spread": [1.1, 1.0, 2.4]}, "notes_on_the_results": {"doubts": ["The bound molecule is an ion, with a Bader charge of -0.9 e and no bond to the face. Its periodic images repel it, so a lone one would bind more strongly."]}}, "SiO₂": {"cell": "1.45 nm², 101 atoms before the gas, 1×1 k-points and 540 eV", "whole_molecule": {"held_by": "1 bond between its Mo and the face's O and 1 hydrogen bond between its Cl and the face's H", "shortest_distances_Å": {"its Mo to the face's O": 2.28, "its Cl to the face's H": 2.11}, "bader_charge_of_the_bound_molecule_e": -0.04, "binding_energy_eV": {"r²SCAN+rVV10": -1.08, "rev-vdW-DF2": -0.9, "optB88-vdW": -1.18, "HSE06-D3(BJ)": -1.15, "spread": "0.28 eV (26%)"}, "vibrations": "calculated", "desorption": {"log10_prefactor_per_second_at_400_C": 17.6, "log10_rate_constant_per_second": {"r²SCAN+rVV10": [8.3, 10.4, 11.7], "rev-vdW-DF2": [10.0, 11.7, 12.8], "optB88-vdW": [7.4, 9.7, 11.1], "HSE06-D3(BJ)": [7.6, 9.9, 11.3], "spread": [2.6, 2.0, 1.7]}}}, "fastest_reaction_by_r²SCAN+rVV10_at_400_C": {"equation": "O–H* + MoCl₅ → O–MoCl₄* + HCl", "doubts": ["Some of these results are doubtful; see the notes after them."], "sort": "exchange of its Cl with the face's O–H", "lengths_at_its_top_Å": {"O–H, parting": 1.83, "H–Cl, forming": 1.31, "Mo–O, forming": 1.96}, "barrier_eV": {"r²SCAN+rVV10": 0.66, "rev-vdW-DF2": 0.6, "optB88-vdW": 0.56, "HSE06-D3(BJ)": 0.64, "spread": "0.10 eV (15%)"}, "reaction_energy_with_the_by_product_in_the_gas_eV": {"r²SCAN+rVV10": -0.2, "rev-vdW-DF2": -0.15, "optB88-vdW": -0.4, "HSE06-D3(BJ)": -0.35, "spread": "0.25 eV (125%)"}, "the_same_with_the_product_settled_to_a_lower_form_which_the_rates_do_not_use_eV": {"r²SCAN+rVV10": -0.67, "rev-vdW-DF2": -0.5, "optB88-vdW": -0.65, "HSE06-D3(BJ)": -0.72, "spread": "0.22 eV (33%)"}, "desorption_barrier_of_the_by_product_eV": {"r²SCAN+rVV10": 0.34, "rev-vdW-DF2": 0.31, "optB88-vdW": 0.4, "HSE06-D3(BJ)": 0.37, "spread": "0.09 eV (26%)"}, "vibrations": "calculated", "log10_prefactor_per_second_at_400_C": 13.3, "notes_on_the_results": {"doubts": ["Another proposed path, which might be lower, came to nothing in DFT."]}}, "log10_rate_of_the_fastest_reaction_per_site_per_second": {"r²SCAN+rVV10": [3.1, 2.3, 1.8], "rev-vdW-DF2": [2.2, 1.6, 1.2], "optB88-vdW": [4.1, 3.7, 3.1], "HSE06-D3(BJ)": [3.8, 3.0, 2.4], "spread": [1.9, 2.1, 1.9]}, "other_reactions": [{"equation": "MoCl₅ → MoCl₄* + Cl*", "no_result": "DFT followed it, but its top, its product or its rate was unsound, so its values are left out. As calculated it wasn't clearly faster than those that are given, though it might be."}]}}, "co_reactant_on_the_clean_surface": {"NH-covered TiN": {"cell": "0.93 nm², 120 atoms before the gas, 3×3 k-points and 540 eV", "whole_molecule": {"held_by": "no bond or hydrogen bond, going by distances", "shortest_distances_Å": {"its H to the face's H": 2.31}, "bader_charge_of_the_bound_molecule_e": 0.0, "binding_energy_eV": {"r²SCAN+rVV10": -0.06, "rev-vdW-DF2": -0.06, "optB88-vdW": -0.07, "spread": "0.01 eV"}, "vibrations": "calculated", "desorption": {"log10_prefactor_per_second_at_400_C": 12.5, "log10_rate_constant_per_second": {"r²SCAN+rVV10": ["at once", 12.9, 12.8], "rev-vdW-DF2": [13.0, 12.9, 12.8], "optB88-vdW": [12.9, 12.8, 12.7], "spread": [null, 0.1, 0.1]}}}, "reactions": "None was found, of the sorts that are searched."}}, "comparison": {"about": "These are calculated steps on ideal slabs, and no forecast of whether or where a film grows, even where the methods agree. A rule that we built on such steps called 22 of 50 published cases of selective deposition rightly (44%), where always saying “no selectivity” gets 25. What follows comes from the same states as the rates above. The precursor's uptake is how often an empty site gains it for at least a second. Where the bound molecule stays that long, every collision is assumed to count, less any that a calculated saddle before that state turns back. Otherwise it's the collisions times the chance of its likeliest reaction that leaves its central atom there. It has a range where a product can fall back or carry that atom off, or where the whole molecule, if it ignored its neighbours, would fill most sites but leaves within a second, as the further step that uses that state up takes a second or no time. Where r²SCAN+rVV10 has a by-product leave within that second, its calculated exit is the further step, and gives no range.", "log10_of_the_precursor's_uptake_on_NH-covered TiN_over_that_on_SiO₂": {"r²SCAN+rVV10": [1.0, 1.8, 2.2], "rev-vdW-DF2": [2.0, "-0.2 to 2.5", -0.2], "optB88-vdW": [0.0, -0.5, -0.5], "spread": [2.0, 3.0, 2.7]}, "at_400_C": "By r²SCAN+rVV10, on NH-covered TiN the precursor binds by 2.5 eV and stays, and is assumed to be taken up at every collision, which is an upper limit, as any barrier on its way in is left out. On NH-covered TiN it has no bond, and is held only as an ion (-0.9 e), so that binding probably weakens as more arrive, and no hybrid checked it. On SiO₂ the precursor is taken up by reacting (O–H* + MoCl₅ → O–MoCl₄* + HCl), at about 10^2 s⁻¹. On SiO₂ that reaction may have an easier way than the one that is given, so the rate may be too low. Its calculated uptake is at least tenfold faster on NH-covered TiN by r²SCAN+rVV10, but left undecided between the two by rev-vdW-DF2, but within tenfold on the two by optB88-vdW. It's over 1 s⁻¹ on both by all 3 methods."}, "run_times": {"about": "Measured hours of all the calculations that this pair draws on, most of which other records share. A card is a GPU.", "programs": ["dft", "dft", "PET-MAD-S 1.6.0", "simple-dftd3 1.7"], "r²SCAN+rVV10": {"core_hours": 626.01}, "rev-vdW-DF2": {"core_hours": 27.09}, "optB88-vdW": {"core_hours": 42.61}, "HSE06-D3(BJ)": {"core_hours": 6.76, "card_hours": 0.06}, "ωB97M-V": {"core_hours": 2.57}, "searches, and other runs": {"core_hours": 92.29, "card_hours": 0.06}}}